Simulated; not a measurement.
{"formula": "PaOBr3", "space_group": "C2/m", "property": "large polarons", "method": {"name": "r²SCAN+rVV10, by Fröhlich's model and Feynman's solution of it, from the band masses, the Born charges and the vibrations at Γ, with the response to a field in r²SCAN", "program": "dft", "known_error": "In our tests on six simple semiconductors and halides, the electrons' coupling lay within 20% of the value that follows from measurements in five (listed by Devreese, arXiv:cond-mat/0004497) and was half of it in CuCl (whose measured phonon we took from memory), and holes, edges of d or f bands and compounds of Pb, Bi or Po weren't tested."}, "notes": ["Spin–orbit coupling is left out. Where an edge is made of the levels of Pa or Br, other than s levels, it can change that carrier's mass severalfold, and the other values change with the mass.", "Masses are in electron masses, at the polar phonons' energy from each band edge, and α is the Fröhlich coupling. The model leaves out short-range forces, which can trap a carrier whatever its α.", "Here k is in the reciprocal vectors of the cell that is given.", "The remaining notes are on the crystal's structure and ground state.", "Few compounds of Pa have been made, so a missing competing phase is likelier than usual.", "Where empty 5f levels set the gap, that in r²SCAN+rVV10 can be far narrower than a hybrid functional's, and we haven't tested it against measurement.", "With spin–orbit coupling a gap in r²SCAN+rVV10 is usually too narrow, so it needn't be nearer the real one than the gap without."], "caution": "The crystal's structure or ground state is in some doubt; see the notes after the results.", "structure": {"cell": {"a": 16.901, "b": 3.992, "c": 9.716, "beta": 118.69}, "sites": [["Pa", "4i", 0.2123, 0, 0.3144], ["O", "4i", 0.2704, 0, 0.585], ["Br", "4i", 0.0403, 0, 0.2492], ["Br", "4i", 0.3796, 0, 0.356], ["Br", "4i", 0.3332, 0, 0.935]], "relaxed_in": "r²SCAN+rVV10", "starting_structure": "a measured one from the Crystallography Open Database"}, "values": {"electron_frohlich_coupling": null, "electron_polaron_binding_meV": null, "electron_polaron_mass_m_e": null, "hole_frohlich_coupling": null, "hole_polaron_binding_meV": null, "hole_polaron_mass_m_e": null, "mean_longitudinal_polar_phonon_meV": 37}, "ground_state": {"method": "r²SCAN+rVV10", "program": "dft", "energy_above_hull_meV_per_atom": 0, "magnetic_order": "none"}, "notes_on_the_results": {"notes": ["ε∞ is 4.13 and ε₀ is 8.85, and 1/ε∞ − 1/ε₀, as a mean over directions, is 0.118. The longitudinal polar modes that screen most lie between 13 and 65 meV. One mean stands for them only roughly.", "Electrons, at the zone-boundary point k = (1, 0, 0): their bands are flat in some direction, so they have no mass, and the model doesn't apply.", "Holes, at the zone-boundary point k = (1, 0, −0.5): the conductivity mass is 2.0, and α uses ⟨√m⟩² = 2.2. Summed over the polar modes, α is 3.60, and with a mean phonon of 37 meV the length √(ħ/2mω) is 6.8 Å. The polaron is bound by 140 meV, and its mass is 4.9. None of these numbers for the holes counts as a value, since in r²SCAN+rVV10 another valley at a point near k = (0, 0, 0.5), or a flat stretch of the band, lies within 0.05 eV of their edge, and the model leaves that out.", "The remaining notes are on the crystal's structure and ground state.", "The crystal's relaxation moved far from the starting structure."]}, "run_times": {"this_property": ["r²SCAN+rVV10 finite-difference Γ-point phonons with their ground state (10 atoms, 60 k-points): 8.8 min on 16 vCPUs (AMD EPYC).", "r²SCAN DFPT permittivity and Born charges with their ground state (10 atoms, 60 k-points, 80-point k-mesh for the field's response in a reduced basis, 240-point k-mesh for the sum of the electric susceptibility): 2.2 min on 16 vCPUs (AMD EPYC).", "r²SCAN+rVV10 single point with band energies, 2 runs (10 atoms, 36 k-points, bands at 105 k-points): 8 to 11 s each on 16 vCPUs (AMD EPYC).", "r²SCAN+rVV10 single point with band energies, 4 runs (10 atoms, 36 k-points): from 8 s (bands at 10 k-points) to 10 s (bands at 15 k-points) on 4 vCPUs (AMD EPYC), summing to 37 s.", "Together these used 3.0 vCPU-hours."]}}